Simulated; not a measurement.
{"formula": "Sc3AuN", "space_group": "Pm-3m", "property": "a calculation that gave no result", "of": {"calculation": "magnetocrystalline anisotropy", "settings": {"functional": "r2SCAN", "self-consistent": false}}, "method": {"name": "magnetocrystalline anisotropy, for the crystal as relaxed in r²SCAN", "program": "dft"}, "caution": "The crystal's structure or ground state is in some doubt; see the notes after the results.", "structure": {"cell": {"a": 4.383}, "sites": [["Sc", "3c", 0, 0.5, 0.5], ["Au", "1a", 0, 0, 0], ["N", "1b", 0.5, 0.5, 0.5]], "relaxed_in": "r²SCAN", "starting_structure": "a calculated one from the Open Quantum Materials Database"}, "ground_state": {"method": "r²SCAN", "program": "dft", "energy_above_hull_meV_per_atom": 44, "magnetic_order": "ferromagnetic", "kind_of_order_is_decided_in_this_method": false}, "notes_on_the_results": {"notes": ["No orbital moments are given, since the spins' response to spin–orbit coupling could not be solved. By its cubic symmetry the crystal has no anisotropy of second order.", "The remaining notes are on the crystal's structure and ground state.", "The crystal lies 44 meV per atom above another structure of this formula, one from OQMD in space group Imma.", "The magnetic order is undecided, since the lowest states are too close to rank with confidence. DFT often gives a metal weak moments that the real one lacks, so this one's may not be real."]}, "run_times": {"this_calculation": ["r²SCAN single point with force-theorem magnetic anisotropy, stopped by an error (5 atoms, 500 k-points, spin-polarised): 8 s on 16 vCPUs (Intel Xeon)."]}}